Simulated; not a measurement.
{"formula": "ScFeC2", "space_group": "P4/nmm", "property": "phonon spectrum", "method": {"name": "harmonic phonons by finite displacements in r²SCAN", "program": "The DFT code for the forces and phonopy 4.13 for the interpolation, with our own scripts for the force constants and sums", "known_error": "In our tests on crystals that r²SCAN makes magnetic metals, the highest optical frequency at Γ, without any longitudinal shift, was typically 4% from the measured one and at worst 19% (12 crystals), but it gave a stable ferromagnet (hcp Co) a large imaginary mode in two programs."}, "notes": ["The force constants are from frozen waves at 10 distinct wavevectors, on a superlattice that is at least 13 Å across.", "The electrons are smeared by 0.15 eV, which weakens any anomaly that comes from the Fermi surface.", "The sums over the modes are given whether or not the crystal survives to each temperature, and leave out anharmonicity, thermal expansion, the electrons' part and the spins' part.", "The k-points can move a metal's low modes far: in our tests a denser mesh raised one by half in one metal, and made a large imaginary one real in another.", "An instability that the Fermi surface causes between the calculated wavevectors could be missed, as could a weak one to a uniform strain.", "The Debye temperature is that of a Debye spectrum with the same mean frequency, and can lie far from the usual one, which rests on the sound waves.", "The dispersion's lines are in the reciprocal axes of the conventional cell, and run from Γ up to the wave that doubles the primitive cell. A point with * is interpolated, which is least sure for the lowest branches, and can make a real mode imaginary.", "The remaining notes are on the crystal's structure and ground state.", "r²SCAN puts the magnetic metals Cr, Fe and Co too low in energy beside many of their compounds, so one that has been made can seem unstable, most of all where that element is among its competing phases.", "r²SCAN can give a metal moments that are too large, or that the real one lacks, and can choose the wrong order."], "caution": "The crystal's structure or ground state is in some doubt; see the notes after the results.", "structure": {"origin_choice": 2, "cell": {"a": 3.328, "c": 7.491}, "sites": [["Sc", "2c", 0.25, 0.25, 0.3484], ["Fe", "2a", 0.75, 0.25, 0], ["C", "2c", 0.25, 0.25, 0.6421], ["C", "2c", 0.25, 0.25, 0.8266]], "relaxed_in": "r²SCAN", "starting_structure": "a calculated one from the Materials Project"}, "values": {"has_imaginary_modes": false, "highest_frequency_cm-1": 1294, "optical_frequencies_at_gamma_cm-1": [122, 122, 202, 202, 249, 265, 278, 313, 313, 321, 321, 409, 409, 465, 489, 489, 507, 507, 519, 1231, 1273], "frequencies_at_zone_boundary_cm-1": {"Z": [74, 74, 82, 82, 181, 185, 203, 203, 249, 281, 307, 307, 324, 324, 410, 410, 473, 473, 473, 511, 511, 514, 1204, 1294], "M": [89, 89, 230, 230, 237, 237, 262, 262, 291, 291, 337, 337, 338, 338, 370, 370, 477, 477, 537, 537, 557, 557, 1220, 1220], "A": [90, 90, 230, 230, 240, 240, 259, 259, 291, 291, 336, 336, 345, 345, 370, 370, 476, 476, 548, 548, 550, 550, 1230, 1230], "X": [191, 191, 206, 206, 250, 250, 264, 264, 270, 270, 294, 294, 346, 346, 381, 381, 474, 474, 494, 494, 585, 585, 1241, 1241], "R": [206, 206, 207, 207, 232, 232, 263, 263, 268, 268, 292, 292, 344, 344, 381, 381, 482, 482, 494, 494, 580, 580, 1241, 1241]}, "dispersion_cm-1": {"(ζ, 0, 0)": {"ζ = 0": [0, 0, 0, 122, 122, 202, 202, 249, 265, 278, 313, 313, 321, 321, 409, 409, 465, 489, 489, 507, 507, 519, 1231, 1273], "ζ = 1/8*": [41, 73, 90, 140, 143, 206, 216, 247, 265, 273, 308, 318, 319, 319, 405, 406, 461, 490, 500, 504, 505, 533, 1230, 1265], "ζ = 1/4*": [92, 135, 161, 182, 193, 213, 240, 241, 266, 272, 304, 310, 310, 339, 395, 398, 458, 492, 492, 499, 540, 559, 1231, 1250], "ζ = 3/8*": [147, 180, 212, 215, 223, 231, 245, 250, 272, 288, 295, 297, 317, 363, 375, 389, 464, 484, 493, 495, 571, 580, 1236, 1243], "ζ = 1/2": [191, 191, 206, 206, 250, 250, 264, 264, 270, 270, 294, 294, 346, 346, 381, 381, 474, 474, 494, 494, 585, 585, 1241, 1241]}, "(ζ, ζ, 0)": {"ζ = 0": [0, 0, 0, 122, 122, 202, 202, 249, 265, 278, 313, 313, 321, 321, 409, 409, 465, 489, 489, 507, 507, 519, 1231, 1273], "ζ = 1/8*": [49, 62, 132, 145, 181, 218, 219, 246, 265, 269, 314, 316, 317, 319, 393, 410, 459, 495, 504, 507, 507, 540, 1228, 1258], "ζ = 1/4": [67, 139, 173, 231, 239, 249, 251, 251, 270, 279, 280, 317, 335, 341, 352, 401, 457, 484, 515, 528, 534, 559, 1224, 1235], "ζ = 3/8*": [83, 176, 201, 218, 233, 252, 257, 261, 279, 282, 330, 330, 335, 346, 361, 381, 468, 478, 530, 540, 547, 557, 1222, 1224], "ζ = 1/2": [89, 89, 230, 230, 237, 237, 262, 262, 291, 291, 337, 337, 338, 338, 370, 370, 477, 477, 537, 537, 557, 557, 1220, 1220]}, "(0, 0, ζ)": {"ζ = 0": [0, 0, 0, 122, 122, 202, 202, 249, 265, 278, 313, 313, 321, 321, 409, 409, 465, 489, 489, 507, 507, 519, 1231, 1273], "ζ = 1/8*": [19, 19, 49, 119, 119, 202, 202, 249, 259, 279, 312, 312, 322, 322, 409, 409, 465, 486, 486, 508, 508, 518, 1225, 1277], "ζ = 1/4*": [38, 38, 96, 110, 110, 203, 203, 243, 249, 280, 310, 310, 323, 323, 409, 409, 468, 480, 480, 510, 510, 517, 1215, 1286], "ζ = 3/8*": [58, 58, 96, 96, 142, 203, 203, 217, 249, 281, 308, 308, 324, 324, 409, 409, 472, 475, 475, 511, 511, 515, 1207, 1292], "ζ = 1/2": [74, 74, 82, 82, 181, 185, 203, 203, 249, 281, 307, 307, 324, 324, 410, 410, 473, 473, 473, 511, 511, 514, 1204, 1294]}}, "density_of_states": {"bin_width_cm-1": 100, "percent_of_modes": [2, 10, 32, 21, 12, 15, 0, 0, 0, 0, 0, 0, 8]}, "mean_frequency_cm-1": 406, "mean_frequency_by_element_cm-1": {"Sc": 246, "Fe": 251, "C": 564}, "debye_temperature_of_the_mean_frequency_K": 780, "widest_gap_cm-1": 613, "branch_groups": [{"branches": 16, "range_cm-1": [0, 410], "kinetic_energy_percent": {"Fe": 36, "Sc": 36, "C": 28}}, {"branches": 6, "range_cm-1": [456, 585], "kinetic_energy_percent": {"C": 91}}, {"branches": 2, "range_cm-1": [1198, 1294], "kinetic_energy_percent": {"C": 100}}], "zero_point_energy_meV_per_atom": 75.6, "vibrational_free_energy_meV_per_atom": {"50 K": 76, "100 K": 75, "200 K": 68, "298 K": 54, "600 K": -23, "1000 K": -180}, "vibrational_entropy_J_per_K_mol_atoms": {"50 K": 0.5, "100 K": 2.9, "200 K": 10.2, "298 K": 16.8, "600 K": 31.3, "1000 K": 43.3}, "isochoric_heat_capacity_J_per_K_mol_atoms": {"50 K": 1.4, "100 K": 6.4, "200 K": 14.6, "298 K": 18.5, "600 K": 22.6, "1000 K": 24.0}, "isochoric_specific_heat_at_298_K_J_per_g_K": 0.592, "mean_on_site_force_constant_N_per_m": {"Sc": 178, "Fe": 237, "C": 295}, "rms_displacement_along_one_axis_at_298_K_Å": {"Sc": 0.064, "Fe": 0.066, "C": 0.073}, "rms_displacement_along_one_axis_at_0_K_Å": {"Sc": 0.041, "Fe": 0.038, "C": 0.057}, "rms_displacement_by_axis_at_298_K_Å": {"Sc": {"c": 0.063, "perpendicular to c": 0.064}, "Fe": {"c": 0.058, "perpendicular to c": 0.07}, "C": {"c": 0.064, "perpendicular to c": 0.076}}}, "ground_state": {"method": "r²SCAN", "program": "dft", "energy_above_hull_meV_per_atom": 39, "magnetic_order": "antiferromagnetic"}, "notes_on_the_results": {"notes": ["The zone's boundary is listed only where a wave doubles the cell. The softest mode there has 86% of its kinetic energy on Fe and 11% on C, and moves the atoms mostly perpendicular to c. Fe moves furthest.", "The forces are those of its calculated antiferromagnetic order at 0 K.", "The remaining notes are on the crystal's structure and ground state.", "Learned potentials relaxed some other structures of this formula and put them higher, and DFT didn't calculate them, so one may still be lower."]}, "run_times": {"this_property": ["r²SCAN single point, 49 runs (spin-polarised): from 14 s (16 atoms, 512 k-points) to 6.1 min (64 atoms, 128 k-points) on 16 vCPUs (AMD EPYC), summing to 1.8 h.", "phonopy, phonon spectrum and thermal properties from given force constants (8 atoms): 2 s on 4 vCPUs (AMD EPYC).", "phonopy, phonon density of states from given force constants (8 atoms): 1 s on 4 vCPUs (AMD EPYC).", "phonopy, phonon dispersion from given force constants (8 atoms): 1 s on 4 vCPUs (AMD EPYC).", "Together these used 29 vCPU-hours."]}}